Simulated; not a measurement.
{"formula": "FeRu2Ir6", "space_group": "C2/m", "property": "orbital make-up of the electronic states", "method": {"name": "r²SCAN, with Löwdin's projections of the states", "program": "our DFT code", "known_error": "In our tests on 61 crystals, our DFT code and VASP agreed within 0.05 eV on a centre and 1 point on a share nine times in ten, but another choice of orbitals often changes a share by 10 to 60% of itself, and typically moves a centre by 0.1 eV, or by 0.3 for an early metal's d and 0.7 for a metal's p."}, "notes": ["Our DFT code projects the states on free atoms' orbitals, made orthogonal by Löwdin's method, and our own script averages over energy, so counts and shares are approximate.", "A shell's centre is the mean energy of the middle 80% of its filled states, over all its element's atoms, and its marks are the means around their 10% and 90% points. Its count includes its share of the bonds, so a formally empty shell has one too.", "Energies are from the Fermi level, and states are counted down to −12 eV. A shell may have gaps between its marks, so its centre is a mean and needn't be a level. Weight in a distant band can pull a mark far out, and the centre too.", "Densities of states are of both spins, and are converged to about 5%, except beside narrow peaks and in dips. Those at the Fermi level are averaged over about 0.1 eV, so beside a steep edge they take in its tail.", "The rest of the states lies in shells that aren't named, such as most elements' outer s, or in no orbital, as between the atoms. Most metals' empty p shells aren't projected on, so their neighbours' counts and shares take in part of that weight.", "These states are calculated without spin–orbit coupling, which would split Ir 5d.", "The remaining notes are on the crystal's structure and ground state.", "r²SCAN puts the magnetic metals Cr, Fe and Co too low in energy beside many of their compounds, so one that has been made can seem unstable, most of all where that element is among its competing phases.", "r²SCAN can give a metal moments that are too large, or that the real one lacks, and can choose the wrong order."], "values": {"filled_shells": {"Fe 3d": {"electrons_per_atom": 6.5, "centre_eV": -3.45, "lower_mark_eV": -5.6, "upper_mark_eV": -0.9}, "Ru 4d": {"electrons_per_atom": 7.2, "centre_eV": -3.25, "lower_mark_eV": -6.3, "upper_mark_eV": -0.7}, "Ir 5d": {"electrons_per_atom": 7.8, "centre_eV": -3.86, "lower_mark_eV": -6.7, "upper_mark_eV": -0.9}}, "states_at_the_fermi_level_per_eV_per_atom": 0.89, "mean_states_per_eV_per_atom_in_ranges_from_the_fermi_level": {"−1.5 to 0 eV": 0.98, "−0.3 to 0 eV": 0.92, "0 to 0.3 eV": 0.88, "0 to 1.5 eV": 1.1}, "shares_at_the_fermi_level_percent": {"Ir 5d": 59, "Ru 4d": 26, "Fe 3d": 10, "the rest": 6}, "states_at_the_fermi_level_per_eV_per_atom_of_its_element": {"Fe 3d": 0.77, "Ru 4d": 1.03, "Ir 5d": 0.78}}, "structure": {"cell": {"a": 11.427, "b": 3.815, "c": 6.03, "beta": 108.34}, "sites": [["Fe", "2a", 0, 0, 0], ["Ru", "4i", 0.4432, 0, 0.6629], ["Ir", "4i", 0.1081, 0, 0.6636], ["Ir", "4i", 0.2192, 0, 0.3325], ["Ir", "4i", 0.3345, 0, 0.0024]], "relaxed_in": "r²SCAN", "starting_structure": "a calculated one from the Alexandria database"}, "ground_state": {"method": "r²SCAN", "program": "our DFT code", "energy_above_hull_meV_per_atom": 51, "magnetic_order": "antiferromagnetic"}, "notes_on_the_results": {"notes": ["Within 1.5 eV of the Fermi level the density of states, per eV and atom and averaged over about 0.1 eV, is highest (1.41) at +1.25 eV. Within 1.5 eV of the Fermi level it is lowest (0.84) at −0.65 eV."]}, "run_times": {"this_property": ["Our DFT code, r²SCAN single point with density of states (18 atoms, 10×10×10 k-mesh, 18×18×18 k-mesh for the density of states, spin-polarised): 17 min on 16 vCPUs (AMD EPYC)."]}}